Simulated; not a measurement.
{"formula": "Pb2Cu(OH)4Cl2", "space_group": "P4mm", "property": "surface energy and band edges", "of": {"face": "(1 1 1)", "terminations": ["2 O, with Cu at 0.20 Å beneath it as cut", "H, with OHCl at 0.71 Å beneath it as cut"]}, "method": {"name": "r²SCAN+rVV10 on a slab", "program": "dft"}, "notes": ["The slab's two sides differ, so its energy and stress are their means, and any pair of numbers is in the order of the terminations.", "The slab is bare and stoichiometric. A learned potential (PET-OMat) chose its cut.", "The values leave out spin–orbit coupling.", "The remaining notes are on the crystal's structure and ground state.", "r²SCAN binds monovalent Cu in oxides too weakly against divalent Cu and the metal, by about 0.1 eV for each Cu atom in our test against measurement. So it makes Cu₂O unstable against CuO and Cu, though the real one is stable. r²SCAN binds monovalent Cu in halides too weakly against divalent Cu and the metal, by 0.3 to 0.5 eV for each Cu atom in our tests against measurement. So it makes the real CuCl, CuBr and CuI unstable, and halides with less Cu too stable.", "Without a U, the gap in r²SCAN+rVV10 of a compound with moments on an open d shell can be several times too narrow.", "r²SCAN+rVV10 can choose the wrong magnetic order, or give one to a crystal that really has none."], "caution": "Some of these results are doubtful; see the notes after them.", "values": {"mean_surface_energy_J_per_m2": null, "ionisation_energy_eV": null, "electron_affinity_eV": null}, "structure": {"cell": {"a": 5.838, "c": 5.455}, "sites": [["Pb", "2c", 0.5, 0, 0], ["Cu", "1a", 0, 0, 0.3008], ["O", "4d", 0.235, 0.235, 0.2415], ["H", "4d", 0.3, 0.3, 0.3902], ["Cl", "1a", 0, 0, 0.7623], ["Cl", "1b", 0.5, 0.5, 0.6938]], "relaxed_in": "r²SCAN+rVV10", "starting_structure": "a measured one from the Crystallography Open Database", "slab": {"atoms": 78, "thickness_A": 19.7, "surface_cell": {"a": 7.99, "b": 7.99, "gamma": 117.8}}}, "ground_state": {"method": "r²SCAN+rVV10", "program": "dft", "energy_above_hull_meV_per_atom": 5, "magnetic_order": "antiferromagnetic"}, "notes_on_the_results": {"notes": ["As cut, the slab has an electric field inside, from a polar cut or from charge that passes between its sides, and it wasn't relaxed. Another termination of this face needn't have one. Such a field tilts a slab's levels, and makes its energy depend on its thickness. So its figures are unreliable, and none is given as a value.", "The cut breaks 7.1 Pb–Cl (3.19 to 3.36 Å), 3.5 Pb–O (2.45 Å) and 1.8 Cu–O (1.97 Å) bonds per nm², besides 1.8 Cu–Cl (2.94 Å) and 1.8 H–Cl (2.34 Å) contacts, for the two new faces together."], "on_the_method": {"known_error": "None applies, since it gives no value."}}, "run_times": {"this_property": ["The learned potential PET-OMat, first guess at the structure, which DFT may not use (26 atoms): 16 s on 4 vCPUs (AMD EPYC).", "The learned potential PET-OMat, screening and relaxations of candidate slabs, 10 runs: from 9 s (at most 96 atoms) to 4.9 min (at most 200 atoms, 7 faces) on 16 vCPUs, summing to 22 min.", "r²SCAN+rVV10 single point, 28 runs (spin-polarised): from 10 s (26 atoms, 45 k-points) to 7.8 min (208 atoms, 6 k-points, cell with vacuum) on 16 vCPUs, summing to 60 min.", "r²SCAN+rVV10 single point, 2 runs (26 atoms, spin-polarised): 22 s (40 k-points) and 30 s (36 k-points) on 4 vCPUs.", "r²SCAN+rVV10 single point, 4 runs (208 atoms, spin-polarised, cell with vacuum): from 5.6 min (25 k-points) to 29 min (21 k-points) on 32 vCPUs, summing to 57 min.", "r²SCAN+rVV10 relaxation in a fixed cell, 2 runs (4 k-points, spin-polarised, cell with vacuum, 7 steps): 2.7 min (130 atoms) and 5.4 min (208 atoms) on 16 vCPUs (AMD EPYC).", "r²SCAN+rVV10 single point with band energies (208 atoms, 4 k-points, bands at 10 k-points, spin-polarised, cell with vacuum): 6.8 min on 16 vCPUs (AMD EPYC).", "r²SCAN+rVV10 single point with band energies (26 atoms, 3×3×3 k-mesh, bands at 1 k-point, spin-polarised): 19 s on 4 vCPUs (Intel Xeon).", "HSE06 single point with band energies (26 atoms, 3×3×3 k-mesh, bands at 3 k-points, spin-polarised): 52 s on 16 vCPUs (AMD EPYC).", "HSE06 single point (130 atoms, 2 k-points, spin-polarised, cell with vacuum): 6.9 min on 16 vCPUs (AMD EPYC).", "Together these used 59 vCPU-hours.", "These runs were for 10 cuts of its faces together."]}}